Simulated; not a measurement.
{"formula": "Cs2Na3InO4", "space_group": "P2_1/c", "property": "band gap", "method": {"name": "HSE06, without phonons or spin–orbit coupling, but for the values that name the coupling", "program": "dft", "known_error": "In our tests on 31 oxides and halides of Zn, Cd, Ga, In, Ge, Sn or Sb, HSE06's gap was nearly always narrower than the measured one, by 0.55 eV on average."}, "structure": {"cell": {"a": 6.347, "b": 10.177, "c": 12.49, "beta": 111.71}, "sites": [["Cs", "4e", 0.2171, 0.2285, 0.1085], ["Cs", "4e", 0.2226, 0.0025, 0.8642], ["Na", "4e", 0.111, 0.7451, 0.2006], ["Na", "4e", 0.1369, 0.0105, 0.4314], ["Na", "4e", 0.409, 0.5283, 0.7944], ["In", "4e", 0.3982, 0.7158, 0.0641], ["O", "4e", 0.2383, 0.5653, 0.1223], ["O", "4e", 0.2586, 0.1798, 0.3502], ["O", "4e", 0.2791, 0.6896, 0.8865], ["O", "4e", 0.287, 0.6075, 0.6085]], "relaxed_in": "r²SCAN", "starting_structure": "a calculated one from the Materials Project"}, "values": {"band_gap_eV": 3.67, "gap_type": "direct", "valence_top_at": "Γ", "conduction_bottom_at": "Γ", "least_direct_gap_eV": 3.67, "band_gap_with_spin_orbit_eV": 3.67}, "ground_state": {"method": "r²SCAN", "program": "dft", "energy_above_hull_meV_per_atom": 0, "band_gap_eV": 2.82, "magnetic_order": "none"}, "notes_on_the_results": {"notes": ["Spin–orbit coupling doesn't change the gap in r²SCAN on this structure, and so is taken not to change HSE06's."]}, "run_times": {"this_property": ["HSE06 single point with band energies (40 atoms, 12 k-points, bands at 7 k-points): 35 s on 32 vCPUs (AMD EPYC).", "r²SCAN+SOC single point with band energies (40 atoms, 16 k-points, with a search for the band edges over many further k-points): 35 s on 16 vCPUs (AMD EPYC).", "Together these used 28 vCPU-minutes.", "Of these, the runs added for a study of the band edges with spin–orbit coupling (methods run: r²SCAN+SOC) used 9.3 vCPU-minutes.", "A calculation may also rest on runs that weren't added for it."]}}